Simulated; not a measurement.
{"formula": "BaLaPt8B2", "space_group": "P6/mmm", "property": "optical response and colour of a metal", "method": {"name": "r²SCAN", "program": "dft", "known_error": "In our tests on 21 metals, its reflectance near 633 nm missed the measured one by 4 percentage points in the median, but by 19 to 28 in copper, TiN and AuAl₂, and in an earlier test by 38 in VN."}, "notes": ["The spectrum is that of independent particles, without local fields or spin–orbit coupling. The free electrons' damping isn't calculated, but taken as 0.1 eV. The transitions between bands are smeared by 0.1 eV, and their lifetimes, which would smooth peaks and dips, are left out.", "A reflectance is a flat surface's at normal incidence, and the colour is that of its mirror reflection in daylight. They and ε are means over polarisations. The film is free-standing and has that mean ε, and the sunlight is AM1.5G. The sphere is far smaller than the wavelength, and a value for a range is a mean over photon energy.", "r²SCAN misplaces the f levels of La, so the transitions from or to them are unreliable.", "The lowest plasmon is taken as the first energy at which ε₁ rises through zero with an ε₂ under 2, or under 5 if that zero is sharp. The strongest peak of energy loss can lie far higher. Over 8 eV ε₁ often grazes zero, so the plasmon can be many eV wide, and another zero could have counted. Its energy hasn't been tested against measurement."], "values": {"unscreened_plasma_energy_of_free_electrons_eV": 3.61, "least_unscreened_plasma_energy_over_polarisations_eV": 2.62, "polarisation_of_plasmon_and_onset": "along c", "lowest_plasmon_eV": 20.36, "interband_onset_eV": null, "reflectance_percent": {"450 nm": 52, "550 nm": 53, "633 nm": 53, "650 nm": 53}, "permittivity_at_633_nm": {"ε1": 1.8, "ε2": 21}, "interband_ε2": {"0.5 eV": 50, "0.75 eV": 39, "1 eV": 37, "1.25 eV": 35, "1.5 eV": 24, "2 eV": 21, "3 eV": 16, "5 eV": 6.6}, "colour_CIELAB": {"L*": 78, "a*": 0, "b*": 1, "C*": 1}, "sunlight_absorbed_by_an_opaque_piece_percent": 43, "daylight_through_a_10_nm_film_percent": 23, "width_of_hyperbolic_range_eV": 0.0, "absorption_of_a_small_sphere_in_water_um2_per_um3": {"400 to 700 nm": 14, "700 to 1350 nm": 4.9}, "mean_interband_ε2_from_800_to_2500_nm": 37}, "structure": {"cell": {"a": 5.581, "c": 7.591}, "sites": [["Ba", "1a", 0, 0, 0], ["La", "1b", 0, 0, 0.5], ["Pt", "2c", "1/3", "2/3", 0], ["Pt", "6i", 0.5, 0, 0.3023], ["B", "2d", "1/3", "2/3", 0.5]], "relaxed_in": "r²SCAN", "starting_structure": "a calculated one from the Open Quantum Materials Database"}, "ground_state": {"method": "r²SCAN", "program": "dft", "energy_above_hull_meV_per_atom": 13, "magnetic_order": "none"}, "notes_on_the_results": {"notes": ["The free electrons' plasma energy is 3.61 eV (2.6 across c and 5.0 along c). The plasmon is given for light polarised along c, where the crystal conducts best. That polarisation's ε₁ first rises through zero at 1.72 eV, but with an ε₂ of 18 that is too damped to count as a plasmon. The lowest zero that is sharp, or has little loss, is the plasmon at 20.36 eV.", "Up to 8 eV, the mean ε₂ of the transitions between bands has a local peak of 6.7 at 6.3 eV. For light polarised along c, the ε₂ of the transitions between bands is already over 1 at 0.3 eV, the lowest energy that is looked at, so no onset is given. A clear window, in which it stays under 1 just above the plasmon, is looked for only where the plasmon lies under 5 eV.", "At 633 nm, depending on the polarisation, it reflects 51% across c and 58% along c, a contrast of 7 points.", "The absorption of a small sphere of it in water has no strong, clear peak between 0.5 and 5 eV, but rises to 68 μm² per μm³ by 5 eV. The sphere's plasmon needs ε₁ near −3.5 and a small ε₂.", "From 0.32 eV to 1.72 eV, ε₁ is negative for one polarisation and positive for another, and that is the widest of several such stretches. But to count as hyperbolic it has to be larger in size than ε₂ in both, and no such range is 0.05 eV wide. Within that stretch it comes nearest at 0.48 eV, where ε is 30 + 49i across c and −102 + 85i along c."]}, "run_times": {"this_property": ["r²SCAN single point with independent-particle optics (12 atoms, 384 k-points, 205 bands, k·p interpolation between the k-points): 3.3 min on 4 vCPUs (AMD EPYC)."]}}